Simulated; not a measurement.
{"formula": "Cu4CoGe2S7", "space_group": "C2", "property": "refractive index and optical absorption", "method": {"name": "r²SCAN by independent particles, moved to HSE06's gap, without excitons, local fields, phonons or spin–orbit coupling", "program": "dft", "known_error": "We have no test on magnets, and in our tests on 54 other crystals with direct gaps over 1.2 eV, it missed the refractive index measured below the gap by 3% on average."}, "notes": ["HSE06 can open a false gap in a magnetic chalcogenide, pnictide or intermetallic compound of V, Cr, Fe, Co or Ni that is really a metal, or make a real gap far too wide: in one of our tests three times the measured one.", "The onsets share the error of HSE06's gap. In our tests on 44 magnetic insulators of 3d metals, HSE06 missed the measured gap, mostly an edge of absorption, by 0.7 eV on average, and was usually too wide.", "The remaining notes are on the crystal's structure and ground state.", "r²SCAN can choose the wrong magnetic order, or give one to a crystal that really has none."], "caution": "Some of these results are doubtful; see the notes after them.", "structure": {"cell": {"a": 11.731, "b": 5.283, "c": 8.289, "beta": 98.02}, "sites": [["Cu", "4c", 0.1423, 0, 0.4335], ["Cu", "4c", 0.2124, 0.5056, 0.1425], ["Co", "2a", 0, 0.0104, 0], ["Ge", "4c", 0.0743, 0.5206, 0.7192], ["S", "2b", 0, 0.2644, 0.5], ["S", "4c", 0.0713, 0.7604, 0.2147], ["S", "4c", 0.1432, 0.2577, 0.9251], ["S", "4c", 0.2166, 0.7507, 0.6452]], "relaxed_in": "r²SCAN", "starting_structure": "a calculated one from the Open Quantum Materials Database"}, "values": {"refractive_index_at_long_wavelengths": 2.97, "electronic_permittivity": 8.81, "refractive_index_at_589_nm": 4.23, "refractive_index_at_589_nm_by_polarisation": {"at 11° from c": 4.04, "at 19° from a": 4.28, "along b": 4.36}, "birefringence_at_long_wavelengths": 0.086, "birefringence_at_589_nm": 0.319, "abbe_number": null, "onset_of_direct_absorption_at_1_per_μm_eV": 1.76, "onset_above_band_gap_eV": 0.11, "onset_of_direct_absorption_at_10_per_μm_eV": 2.06, "direct_absorption_at_589_nm_per_μm": 17, "efficiency_of_an_ideal_solar_cell_0.5_μm_thick_by_direct_absorption_percent": 25.6}, "ground_state": {"method": "r²SCAN", "program": "dft", "energy_above_hull_meV_per_atom": 1, "magnetic_order": "antiferromagnetic"}, "notes_on_the_results": {"notes": ["Every transition is moved up by 1.00 eV, which makes the least direct gap 1.76 eV, as in HSE06. The band gap in HSE06 is 1.65 eV, and without phonons nothing is absorbed between the two.", "The transition across r²SCAN's least direct gap is weak: its Kane energy 2|p|²/m is 0.29 eV, as a mean over polarisations. That is summed over the 2 transitions within about 0.03 eV of the lowest. No transition at that point up to 3.0 eV higher has a mean Kane energy of 1 eV.", "Some polarisation reaches 1 per μm at 1.76 eV, and at 1.91 eV all of them do, a spread of 0.15 eV. The first polarisation lies at 28° from c and the last at 5° from a, 75° apart.", "Up to 9 eV, the mean ε₂, smoothed, has peaks of 7.8 at 2.3 eV, 7.4 at 5.9 eV and 7.5 at 6.9 eV.", "Light of 589 nm lies above the direct gap, so the index there is the real part of a complex one, which we haven't tested and which can change fast with the wavelength. The mean index doesn't rise from 656 nm to 486, where it is 3.62 and 3.32, so it has no Abbe number.", "Sunlight (AM1.5G) offers 24.1 mA/cm² above the band gap of 1.65 eV, of which a film 500 nm thick on a mirror, with no reflection at its front, absorbs 20.7 by direct transitions. With only the radiative loss of a perfect absorber with that gap, a film's efficiency would be 25.6%. That is as uncertain as the absorption near the edge.", "The shift exceeds the gap that it corrects, so the strength of the absorption near the edge is uncertain. Where that absorption is strong, the index is uncertain too, even at long wavelengths. In a magnet one shift for all transitions is crude, and those within an ion's own shell, which colour many such crystals, are missing.", "The remaining notes are on the crystal's structure and ground state.", "Without a U, the gap in r²SCAN of a compound with moments on an open d shell can be several times too narrow."]}, "run_times": {"this_property": ["HSE06 single point with band energies (28 atoms, 24 k-points, bands at 8 k-points, spin-polarised): 3.8 min on 32 vCPUs (AMD EPYC).", "r²SCAN single point with independent-particle optics, 2 runs (28 atoms, 96 k-points, spin-polarised): 3.6 min (1 k-point for the optics, 48 empty bands) and 1.7 h (111 empty bands) on 16 vCPUs (AMD EPYC).", "Together these used 31 vCPU-hours."]}}